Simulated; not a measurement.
{"formula": "Ba5SrO6", "space_group": "C2/m", "property": "point defect", "of": {"defect": "interstitial H"}, "method": {"name": "r²SCAN supercell at one k-point, searched from several starting structures in PBEsol, relaxed in VASP, given its energies by single points in our DFT code, corrected for its size, and set against HSE06's band edges", "program": "VASP 6.6.1 for the supercells' structures, with our DFT code for their energies, our DFT code for the band edges and the permittivity, and pydefect 0.10.1 for the correction", "known_error": "Hydrogen's levels were 0.07 eV from measured ones on average in eight semiconductors, though in wide gaps it came out deep where a shallow state is also seen; formation energies were 0.5 eV off for Schottky and Frenkel pairs, nearly all in halides, and a like calculation of neutral oxygen vacancies was 0.8 eV off. All those tests but the oxygen vacancies' had VASP's energies for the supercells, and not our DFT code's. The cells weren't relaxed again in our DFT code, which would usually change the energies only slightly."}, "notes": ["Charges from +1 to −1 were calculated, in a supercell of 48 atoms whose images lie 10.3 Å apart. There, at one mean-value k-point, away from Γ, VASP relaxed twelve defect structures with PBEsol, and then, with r²SCAN, the best at each charge that the defect held. A relaxation stops, often at its first step in the second functional, once it is predicted to gain under 4 meV more in the first or 8 meV in the second, and that gain is counted. One that runs out of steps may have up to 50 meV left. The size correction (after Kumagai and Oba) uses a static permittivity of 47 to 50 by axis.", "Only its likeliest places were calculated, so a lower one may have been missed. Only the nearest neighbours are listed, so longer bonds may be left out. HSE06 often makes so wide a gap too narrow, by a few tenths of an eV or, in the widest, by over 2 eV, so levels may lie further from one edge or both than is given, and one just inside the true gap may be missed. The edges' error also passes into the formation energies of charged states, and of those with a shallow or localised carrier.", "The remaining notes are on the crystal's structure and ground state.", "The gap in r²SCAN is typically 20 to 30% too narrow, by our tests."], "structure": {"cell": {"a": 6.717, "b": 11.636, "c": 6.706, "beta": 109.49}, "sites": [["Ba", "2a", 0, 0, 0], ["Ba", "4g", 0, 0.3355, 0], ["Ba", "4h", 0, 0.1672, 0.5], ["Sr", "2d", 0, 0.5, 0.5], ["O", "4i", 0.2611, 0, 0.7452], ["O", "8j", 0.2415, 0.3398, 0.7439]], "relaxed_in": "r²SCAN", "starting_structure": "a calculated one from the Alexandria database"}, "values": {"host_band_gap_eV": 3.48, "stable_charges": [1, -1], "transition_levels": [{"charges": "+1/-1", "above_valence_band_eV": 2.75, "below_conduction_band_eV": 0.73}], "formation_energy_with_fermi_level_at_valence_band_top_eV": {"+1": -1.36, "-1": 4.15}, "formation_energy_with_fermi_level_in_mid_gap_eV": 0.38, "growth_for_these_energies": {"favours_the_defect": "most", "chemical_potentials_from_elements_at_0_K_eV": {"H": -0.71}, "in_equilibrium_with": ["H₂ gas at 1000 K and 1 bar"]}}, "ground_state": {"method": "r²SCAN", "program": "our DFT code", "energy_above_hull_meV_per_atom": 13, "magnetic_order": "none"}, "notes_on_the_results": {"notes": ["Aligned by the mean electrostatic potential, HSE06's valence-band top lies 0.73 eV below r²SCAN's, and its conduction-band bottom 0.30 eV above r²SCAN's, whose gap is 2.45 eV with the supercell's settings. Unless it is said below, a deep level stays put while those edges move, so its depth changes by that edge's shift.", "The formation energies and levels are from single points in our DFT code with r²SCAN, at the same k-point, on the structures that VASP relaxed: the perfect cell's and the defect's at charges of +1, 0 and −1. The elements' energies are our DFT code's too, as the chemical potentials are. The structures, the spins and the orbitals that decide which states count are VASP's. So are r²SCAN's own gap and band edges above.", "The level (+1/−1) takes more than one electron at once (negative U), and there the charge 0 lies 0.72 eV higher by a hydrogen-like estimate.", "At a charge of +1, it has 1 O at 0.95 Å. At a charge of −1, it has 4 Ba at 2.33 to 2.37 Å and 4 O at 2.66 Å.", "H₂ is taken as no richer than at 1000 K and 1 bar, and all else is at 0 K. Steam and hydrogen's other gaseous compounds are counted only as solids at 0 K, so in a crystal that hydrogen reduces easily the true formation energy is higher. With the Fermi level less than 1.36 eV above the valence-band top its energy is below zero, so it would form until it had pushed the Fermi level back."]}, "run_times": {"this_property": ["Our DFT code, r²SCAN single point, 5 runs: from 8 s (12 atoms, 36 k-points) to 40 s (49 atoms, 1 k-point, spin-polarised) on 4 vCPUs (Intel Xeon), summing to 1.9 min.", "Our DFT code, HSE06 single point with band energies (12 atoms, 36 k-points, bands at 1 k-point): 40 s on 16 vCPUs (AMD EPYC).", "Our DFT code, r²SCAN single point with band energies (12 atoms, 100 k-points, bands at 4 k-points): 15 s on 4 vCPUs (Intel Xeon Platinum 8124M).", "Our DFT code, r²SCAN DFPT Γ-point phonons, permittivity and Born charges with their ground state (12 atoms, 4×4×4 k-mesh, further k-points of its own for the field's response): 95 s on 4 vCPUs (Intel Xeon 6975P-C).", "pydefect, finite-size charge corrections, 15 runs: 2 s each on 4 vCPUs (AMD EPYC), summing to 30 s.", "Its runs, timed or not, include those on the perfect crystal, and any on an element, but not those behind its hull of competing phases."]}}